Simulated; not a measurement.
{"formula": "Ca3Ti2O7", "space_group": "Cmc2_1", "property": "point defect", "of": {"defect": "N on O's site", "site": ["O", "8b", 0.0843, 0.0388, 0.2446]}, "method": {"name": "r²SCAN supercell at one k-point, searched from several starting structures in PBEsol, relaxed in VASP, given its energies by single points in our DFT code, corrected for its size, and set against HSE06's band edges", "program": "VASP 6.6.1 for the supercells' structures, with our DFT code for their energies, our DFT code for the band edges and the permittivity, and pydefect 0.10.1 for the correction", "known_error": "Twenty-four acceptors' levels were 0.26 eV from measured ones on average, and mostly too deep; formation energies were 0.5 eV off for Schottky and Frenkel pairs, nearly all in halides, and a like calculation of neutral oxygen vacancies was 0.8 eV off. All those tests but the oxygen vacancies' had VASP's energies for the supercells, and not our DFT code's. The cells weren't relaxed again in our DFT code, which would usually change the energies only slightly. A capture's relaxation and emission peak are more sensitive to that."}, "notes": ["No charge more positive than +3 was calculated, though it may reach one, so a level may be missing, and the formation energy too high. Only the nearest neighbours are listed, so longer bonds may be left out. In such a compound of Ti, HSE06's gap may be too wide as well as too narrow, and the levels' depths err with it. The edges' error also passes into the formation energies of charged states, and of those with a shallow or localised carrier.", "The remaining notes are on the crystal's structure and ground state.", "The gap in r²SCAN is typically 20 to 30% too narrow, by our tests."], "structure": {"cell": {"a": 19.385, "b": 5.406, "c": 5.451}, "sites": [["Ca", "4a", 0, 0.2462, 0], ["Ca", "8b", 0.1876, 0.2415, 0.0761], ["Ti", "8b", 0.0996, 0.2499, 0.5438], ["O", "4a", 0, 0.3215, 0.5516], ["O", "8b", 0.0843, 0.0388, 0.2446], ["O", "8b", 0.1121, 0.4601, 0.824], ["O", "8b", 0.1976, 0.1861, 0.5164]], "relaxed_in": "r²SCAN", "starting_structure": "a calculated one from the Materials Project"}, "values": {"host_band_gap_eV": 4.06, "stable_charges": null, "transition_levels": [{"charges": "+3/-1", "above_valence_band_eV": null, "below_conduction_band_eV": null}], "formation_energy_with_fermi_level_at_valence_band_top_eV": {"+3": null, "+2": null, "+1": null, "0": 2.46, "-1": 4.14}, "formation_energy_with_fermi_level_in_mid_gap_eV": null, "growth_for_these_energies": {"favours_the_defect": "most", "chemical_potentials_from_elements_at_0_K_eV": {"N": -1.03, "O": -3.96}, "in_equilibrium_with": ["the phases into which the crystal would decompose, in its place", "N₂ gas at 1000 K and 1 bar", "solid Ca₂TiO₄ (structure by analogy)", "solid TiN from the Materials Project"]}, "capture_of_a_carrier": {"charge_before": 0, "captures": "electron", "zero_phonon_line_eV": 2.38, "relaxation_energy_eV": null, "mean_phonon_energy_meV": null, "huang_rhys_factor": null, "classical_barrier_to_nonradiative_capture_eV": null, "emission_peak_if_radiative_eV": null, "emission_width_at_300_K_eV": null}}, "ground_state": {"method": "r²SCAN", "program": "our DFT code", "energy_above_hull_meV_per_atom": 11, "magnetic_order": "none"}, "notes_on_the_results": {"notes": ["Charges from +3 to −1 were calculated, in a supercell of 96 atoms whose images lie 10.9 Å apart. There, at one mean-value k-point, away from Γ, VASP relaxed 17 defect structures with PBEsol, and then, with r²SCAN, the best at each charge that the defect held. A relaxation stops, often at its first step in the second functional, once it is predicted to gain under 4 meV more in the first or 8 meV in the second, and that gain is counted. One that runs out of steps may have up to 50 meV left. The size correction (after Kumagai and Oba) uses a static permittivity of 25 to 100 by axis. Of three sites it is on the one that is lowest at a charge of −1, by 0.23 and 0.30 eV in PBEsol. Its other charges were started only there, and on another site its levels may differ. Of the four sites that O has, only three were calculated.", "Aligned by the mean electrostatic potential, HSE06's valence-band top lies 0.70 eV below r²SCAN's, and its conduction-band bottom 0.47 eV above r²SCAN's, whose gap is 2.89 eV with the supercell's settings. Unless it is said below, a deep level stays put while those edges move, so its depth changes by that edge's shift.", "The formation energies and levels are from single points in our DFT code with r²SCAN, at the same k-point, on the structures that VASP relaxed: the perfect cell's and the defect's at charges of +3, +2, +1, 0 and −1. The elements' energies are our DFT code's too, as the chemical potentials are. The structures, the spins, the orbitals that decide which states count and the relaxation that follows a capture are VASP's. So are r²SCAN's own gap and band edges above.", "At a charge of −1, it has 2 Ti at 1.88 Å and 2 Ca at 2.45 to 2.50 Å, where O had 2 Ti at 1.93 to 2.01 Å and 2 Ca at 2.39 to 2.46 Å. At a charge of +3, it has 2 O at 1.43 to 1.47 Å, 1 Ti at 1.96 Å and 1 Ca at 2.34 Å, where O had 2 Ti at 1.93 to 2.01 Å and 2 Ca at 2.39 to 2.46 Å (of which 1 Ca is now 3.12 Å away and 1 Ti is now 3.64 Å away), and lies 1.6 Å off the site.", "At a charge of +1 it or the atoms near it can rearrange, but the best such structure that was found didn't come out stable: it has 1 O at 1.51 Å, 2 Ti at 1.98 to 2.07 Å and 1 Ca at 2.40 Å, where O had 2 Ti at 1.93 to 2.01 Å and 2 Ca at 2.39 to 2.46 Å (of which 1 Ca is now 2.89 Å away), and lies 0.6 Å off the site, and one O atom has moved 0.9 Å towards the defect's site.", "These energies put the crystal 11 meV per atom above its competing phases of other formulas, which is within the functional's error, so it is taken as level with them, which narrows the chemical potentials' range or fixes them.", "At a charge of 0 the defect can capture an electron from the conduction-band bottom, which frees 2.38 eV. The energy that the atoms then give to phonons is too sensitive to the small forces that were left on the initial structure, so it isn't given, and nor is what follows from it. Any error in HSE06's gap passes into these energies. This capture is at the level (0/−1), 1.68 eV above the valence-band top and 2.38 eV below the conduction-band bottom. That isn't among the levels above, since the state at a charge of 0 didn't come out stable. In that state, with one unpaired electron and 59% of the atoms' spin on one N, it has 2 Ti at 1.99 Å and 2 Ca at 2.52 Å, where O had 2 Ti at 1.93 to 2.01 Å and 2 Ca at 2.39 to 2.46 Å.", "N₂ and O₂ are taken as no richer than at 1000 K and 1 bar, and all else is at 0 K. With the Fermi level near enough to the valence-band top its energy is below zero, so it would form until it had pushed the Fermi level back.", "With two or more holes, this defect may have a lower structure than the search found, since the atoms around it can then bond or move in more ways than were tried. So the values that this is likeliest to change aren't given, and the others are for the structures that were found."]}, "run_times": {"this_property": ["Our DFT code, r²SCAN single point, 7 runs: from 16 s (24 atoms, 36 k-points) to 2.8 min (96 atoms, 1 k-point, spin-polarised) on 4 vCPUs, summing to 8.7 min.", "Our DFT code, HSE06 single point with band energies (24 atoms, 36 k-points, bands at 3 k-points): 1.9 min on 16 vCPUs (AMD EPYC).", "Our DFT code, r²SCAN single point with band energies (24 atoms, 72 k-points, bands at 4 k-points): 28 s on 4 vCPUs (AMD EPYC).", "Our DFT code, r²SCAN DFPT Γ-point phonons, permittivity and Born charges with their ground state (24 atoms, 75 k-points, further k-points of its own for the field's response): 2.0 min on 16 vCPUs (AMD EPYC).", "pydefect, finite-size charge corrections, 20 runs: 2 to 4 s each on 4 vCPUs, summing to 59 s.", "Its runs, timed or not, include those on the perfect crystal, and any on an element, but not those behind its hull of competing phases."]}}